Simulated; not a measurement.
{"material": "amorphous Zr₀.₇Sr₀.₃O₁.₇ on 4H-SiC", "family": "amorphous insulators on GaN and silicon carbide", "design": {"channel": "4H-SiC", "host": "Zr", "guest": "Sr", "share": 0.3, "nitrogen": 0}, "what": "band alignment of amorphous Zr₀.₇Sr₀.₃O₁.₇ on 4H-SiC(0001)", "method": "The line-up is the mean of 10 stacks in r²SCAN, and the insulator's edges are the median of 6 vibrating cells in dielectric-dependent PBE0. All were quenched with the learned potential PET-MAD. The channel's edges are HSE06's, with spin–orbit coupling. The code is our DFT code, but for the channel's lattice and spin–orbit shift and the permittivity, which are VASP's. The interfaces are abrupt, with no interlayer. A stack has a gap if r²SCAN gives it over 0.3 eV at its one k-point. The others are averaged in, and the barriers are unsound if they are the majority. The optical permittivity is from r²SCAN in VASP.", "check_against_measurements": {"summary": "Barriers for holes were compared with 18 photoemission values from three groups, mostly of simple oxides on GaN. A change of insulator within one group's values was 0.63 eV off, against 1.03 eV for predicting no change, but among the metal oxides alone it was hardly better than predicting no change. Barriers for electrons failed the same check (1.6 eV off, no better than no change), and oxynitrides, the interface's own dipole and the other properties are unchecked.", "properties": {"barrier for holes": {"bar": "missed, with an error in a change of 0.63 eV, where 0.5 was allowed and predicting no change gives 1.03", "least_change_taken_as_resolved": "0.65 eV"}}, "failed": {"barrier for electrons": "an error in a change of 1.63 eV, against a bar of 0.50 and 1.60 for predicting no change"}}, "known_limit": "Against 12 measured cases on GaN and SiC, ten of this method's conduction edges were within about 0.8 eV, as often high as low. MgO's was about 3 eV too low, and that of an oxide of Al and Ti 1.5 eV too high. So a change in the barrier for electrons between insulators was no better than predicting none.", "caveats": ["By our own rule, a cell is partly crystallised if its cations' strongest Bragg peak is over half a perfect crystal's. Glassy ones have 0.15 to 0.4 of it, and some lie between.", "The hybrid's gaps of these glasses can miss those of real films by about 2 eV either way. Silica's is 9.9 eV against a measured 8.9 (Afanas'ev and Stesmans, 2000), and MgO's barriers on GaN are 2.3 eV for holes and 0.1 for electrons, against a measured 1.2 and 2.8 (Supardan and colleagues, 2019)."], "percent_of_stacks_with_a_gap": 100.0, "channel_gap_ev": 3.137, "values": {"electron_barrier_ev": 0.515, "hole_barrier_ev": 2.159, "insulator_gap_ev": 5.811, "density_g_cm3": 4.948, "optical_permittivity": 3.96}, "standard_errors_of_sampling": {"electron_barrier_ev": 0.088, "hole_barrier_ev": 0.1, "insulator_gap_ev": 0.063, "density_g_cm3": 0.033, "optical_permittivity": 0.034}, "partly_crystallised_but_counted_with_the_rest": {"stacks": "0 of 10", "cells_of_the_glass": "0 of 6"}, "definitions": "The barrier for holes is the channel's valence edge less the insulator's, and that for electrons is the insulator's conduction edge less the channel's. By our own rule, the glass's valence edge passes over one filled level for every 20 anions, which in oxides usually puts it 0.2 to 0.7 eV under the highest, and with nitrogen can put it further. Its conduction edge passes over up to as many empty levels that are spread over fewer than ten atoms.", "run_times": ["r²SCAN and HSE06 on the channel's crystal in our DFT code (8 atoms): 8 s on 16 vCPUs (Intel Xeon).", "melt, quench and vibrations of the glass with PET-MAD, 6 runs (100 atoms): 2,258 to 2,387 s each on 4 vCPUs (AMD EPYC).", "r²SCAN relaxation of the glass in our DFT code, 6 runs (100 atoms): 114 to 453 s each on 16 vCPUs (AMD EPYC, Intel Xeon).", "levels of the glass in our DFT code, once with HSE06 and twice with dielectric-dependent PBE0, 6 runs (100 atoms): 224 to 895 s each on 16 vCPUs (AMD EPYC, Intel Xeon).", "melt and quench of the insulator on the channel with PET-MAD, 10 runs (272 atoms): 865 to 20,184 s each on 16 vCPUs (AMD EPYC, Intel Xeon).", "r²SCAN relaxation of the stack in our DFT code, 10 runs (368 atoms): 160 to 778 s each on 16 vCPUs (AMD EPYC, Intel Xeon)."]}